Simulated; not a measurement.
{"material": "Ni(001) on Pd₂Si(11−21) (Fe₂P structure)", "family": "metal films on ceramics with which they would react", "design": {"metal": "Ni(001)", "substrate": "Pd2Si(11-21)"}, "interface": "Ni(001) on Pd₂Si(11−21) (Fe₂P structure)", "metal_structure": "fcc", "model": "A clean film on a clean face, at 0 K. It is strained to a common cell with at least six of its atoms to a layer, and never to a smaller one or a multiple of that, even where the two lattices match, so it usually meets the face at many different sites. The work of adhesion is the work to part them, or twice the metal's surface energy if that is less. The contact angle follows from it by the Young–Dupré equation.", "method": "r²SCAN+rVV10 with PAW at 450 eV, in the DFT code. The learned potential PET-MAD searched for the face's reconstruction and the film's placing, and DFT relaxed the lowest that it found, with the ceramic's lower half held and the film's outer layers rigid. There is no dipole correction. Each material's crystal and surface energy, and an insulator's band edges, were calculated once beforehand, and aren't among this design's timed runs.", "check_against_measurements": {"summary": "This method failed its check. On 45 pairs that would react, changes in the work of adhesion were 1.3 J/m² from those of liquid drops, mostly read at second hand, where 0.45 was allowed and predicting none gives 0.94. Under half of the large changes had the right sign. The drops' works were divided by 0.78, for temperature. A real drop lies on the products of its reaction, while this film lies on the unreacted crystal. The angle was not scored, and the height and any barrier are unchecked.", "properties": {}}, "warnings": ["The pair was screened for reactions by a potential with no spin, which can miss this metal's."], "work_of_adhesion_J_per_m2": 4.0, "work_to_part_J_per_m2": 4.0, "work_to_part_before_sides_relax_J_per_m2": 4.48, "work_to_part_by_PET_MAD_J_per_m2": 3.66, "given_back_as_sides_relax_J_per_m2": {"film": 0.09, "ceramic": 0.4}, "contact_angle_degrees": 68, "metal_surface_energy_J_per_m2": 2.91, "ceramic_surface_energy_mean_of_both_faces_J_per_m2": 1.76, "first_layer_above_highest_ceramic_atom_angstrom": 1.57, "first_layer_to_nearest_ceramic_atom": {"Ni–Si": {"least_angstrom": 2.19, "mean_angstrom": 2.43, "film_atoms": 18, "film_atoms_near_the_least": 16, "near_means_within_angstrom": 0.35}, "Ni–Pd": {"least_angstrom": 2.5, "mean_angstrom": 2.62, "film_atoms": 18, "film_atoms_near_the_least": 18, "near_means_within_angstrom": 0.35}}, "in_the_top_angstrom_of_a_cell_of_the_bare_face": "3 Si and 6 Pd", "area_angstrom2": 106.2, "film_principal_strains": [-0.0019, -0.0158], "angle_as_laid_between_film_shortest_in_plane_bond_and_face_shortest_repeat_degrees": 0.0, "k_mesh": [4, 2, 1], "crystals": ["Pd₂Si is indexed in P-62m, with a = 6.460 Å, c = 3.479 Å, as DFT relaxed it. It started from the Crystallography Open Database's entry 9017376, which PET-MAD relaxed first."], "structure_relaxed_by_PET_MAD": {"cell_angstrom": [[-1.195, 7.239, 0.0], [-14.675, 0.0, 0.0], [0.0, 0.0, 26.038]], "elements": ["Si", "Si", "Pd", "Pd", "Pd", "Pd", "Pd", "Pd", "Pd", "Pd", "Pd", "Pd", "Pd", "Pd", "Si", "Si", "Si", "Si", "Si", "Si", "Pd", "Pd", "Pd", "Pd", "Pd", "Pd", "Pd", "Pd", "Pd", "Pd", "Pd", "Pd", "Si", "Si", "Si", "Si", "Si", "Si", "Pd", "Pd", "Pd", "Pd", "Pd", "Pd", "Pd", "Pd", "Pd", "Pd", "Pd", "Pd", "Si", "Si", "Si", "Si", "Si", "Si", "Pd", "Pd", "Pd", "Pd", "Pd", "Pd", "Pd", "Pd", "Pd", "Pd", "Pd", "Pd", "Si", "Si", "Si", "Si", "Ni", "Ni", "Ni", "Ni", "Ni", "Ni", "Ni", "Ni", "Ni", "Ni", "Ni", "Ni", "Ni", "Ni", "Ni", "Ni", "Ni", "Ni", "Ni", "Ni", "Ni", "Ni", "Ni", "Ni", "Ni", "Ni", "Ni", "Ni", "Ni", "Ni", "Ni", "Ni", "Ni", "Ni", "Ni", "Ni", "Ni", "Ni", "Ni", "Ni", "Ni", "Ni", "Ni", "Ni", "Ni", "Ni", "Ni", "Ni", "Ni", "Ni", "Ni", "Ni", "Ni", "Ni", "Ni", "Ni", "Ni", "Ni", "Ni", "Ni", "Ni", "Ni", "Ni", "Ni", "Ni", "Ni", "Ni", "Ni", "Ni", "Ni", "Ni", "Ni"], "positions_angstrom": [[-2.716, 5.429, 5.525], [-10.053, 5.429, 5.525], [-1.208, 7.215, 5.5], [-8.545, 7.215, 5.5], [-5.595, 2.074, 5.972], [-12.932, 2.074, 5.972], [-5.034, 4.941, 5.963], [-12.371, 4.941, 5.963], [-2.824, 3.063, 5.966], [-10.161, 3.063, 5.966], [-2.591, 0.247, 6.527], [-9.928, 0.247, 6.527], [-7.85, 4.726, 6.533], [-15.187, 4.726, 6.533], [-0.731, 2.037, 6.469], [-8.068, 2.037, 6.469], [-6.381, 6.849, 6.421], [-13.719, 6.849, 6.421], [-4.485, 3.353, 7.716], [-11.822, 3.353, 7.716], [-2.925, 5.198, 7.933], [-10.262, 5.198, 7.933], [-7.305, 0.107, 8.315], [-14.642, 0.107, 8.315], [-6.812, 2.895, 8.343], [-14.149, 2.895, 8.343], [-4.584, 0.98, 8.31], [-11.921, 0.98, 8.31], [-2.254, 2.586, 8.727], [-9.591, 2.586, 8.727], [-5.613, 5.437, 8.727], [-12.95, 5.437, 8.727], [-3.669, 7.206, 8.978], [-11.006, 7.206, 8.978], [-0.825, 4.793, 8.978], [-8.162, 4.793, 8.978], [-6.15, 1.289, 10.214], [-13.482, 1.462, 10.211], [-4.565, 3.184, 10.21], [-11.9, 3.344, 10.169], [-2.76, 5.304, 10.722], [-10.22, 5.455, 10.74], [-1.095, 0.892, 10.693], [-8.482, 0.904, 10.721], [-7.493, 6.166, 10.732], [-14.798, 6.329, 10.671], [-7.187, 3.325, 11.264], [-14.566, 3.511, 11.13], [-3.884, 0.494, 11.121], [-11.3, 0.83, 11.109], [-5.332, 5.199, 11.242], [-12.626, 5.473, 11.226], [-2.413, 2.817, 11.263], [-9.717, 3.05, 11.204], [-1.72, 6.567, 12.775], [-9.248, 6.856, 13.597], [-6.168, 0.848, 12.749], [-13.578, 1.375, 12.8], [-4.258, 2.982, 13.066], [-11.893, 3.79, 12.966], [-4.017, 5.827, 13.142], [-11.539, 6.561, 13.138], [-1.75, 4.14, 13.134], [-9.254, 4.552, 13.164], [-6.692, 5.316, 13.266], [-14.172, 5.879, 13.239], [-1.708, 1.338, 13.25], [-8.917, 1.879, 13.201], [-6.658, 2.944, 13.735], [-14.159, 3.566, 13.769], [-3.914, 0.624, 13.773], [-11.29, 1.53, 13.708], [-5.887, 6.491, 15.356], [-6.4, 8.92, 15.25], [-8.686, 8.403, 15.25], [-11.045, 7.912, 15.323], [-13.439, 7.432, 15.236], [-15.841, 7.156, 15.078], [-18.192, 6.946, 15.352], [-6.69, 11.336, 15.288], [-9.168, 10.846, 15.332], [-11.528, 10.339, 15.211], [-13.895, 9.83, 15.225], [-16.316, 9.556, 15.305], [-18.72, 9.362, 15.34], [-8.231, 5.999, 15.36], [-10.584, 5.51, 15.284], [-14.122, 12.268, 15.282], [-16.575, 12.021, 15.365], [-19.002, 11.755, 15.301], [-4.505, 5.448, 17.064], [-4.941, 7.868, 17.076], [-7.307, 7.441, 17.057], [-9.668, 6.983, 17.07], [-12.043, 6.535, 17.036], [-14.421, 6.16, 17.039], [-16.796, 5.844, 17.037], [-5.363, 10.278, 17.055], [-7.732, 9.844, 17.058], [-10.106, 9.396, 17.035], [-12.477, 8.948, 17.035], [-14.855, 8.532, 17.008], [-17.225, 8.227, 17.069], [-8.087, 12.234, 17.08], [-10.493, 11.813, 17.077], [-12.84, 11.348, 17.033], [-15.22, 10.962, 17.053], [-17.633, 10.654, 17.061], [-5.916, 6.395, 18.805], [-6.314, 8.808, 18.805], [-8.694, 8.406, 18.805], [-11.073, 8.004, 18.805], [-13.452, 7.602, 18.805], [-15.832, 7.2, 18.805], [-18.211, 6.797, 18.805], [-6.712, 11.221, 18.805], [-9.092, 10.819, 18.805], [-11.471, 10.417, 18.805], [-13.851, 10.015, 18.805], [-16.23, 9.613, 18.805], [-18.61, 9.21, 18.805], [-8.296, 5.993, 18.805], [-10.675, 5.591, 18.805], [-14.249, 12.428, 18.805], [-16.628, 12.026, 18.805], [-19.008, 11.624, 18.805], [-4.527, 5.39, 20.538], [-4.925, 7.803, 20.538], [-7.305, 7.4, 20.538], [-9.684, 6.998, 20.538], [-12.064, 6.596, 20.538], [-14.443, 6.194, 20.538], [-16.822, 5.792, 20.538], [-5.324, 10.216, 20.538], [-7.703, 9.814, 20.538], [-10.082, 9.412, 20.538], [-12.462, 9.009, 20.538], [-14.841, 8.607, 20.538], [-17.221, 8.205, 20.538], [-8.101, 12.227, 20.538], [-10.481, 11.825, 20.538], [-12.86, 11.422, 20.538], [-15.24, 11.02, 20.538], [-17.619, 10.618, 20.538]]}, "structure_relaxed_by_DFT": {"cell_angstrom": [[-1.195, 7.239, 0.0], [-14.675, 0.0, 0.0], [0.0, 0.0, 26.038]], "elements": ["Si", "Si", "Pd", "Pd", "Pd", "Pd", "Pd", "Pd", "Pd", "Pd", "Pd", "Pd", "Pd", "Pd", "Si", "Si", "Si", "Si", "Si", "Si", "Pd", "Pd", "Pd", "Pd", "Pd", "Pd", "Pd", "Pd", "Pd", "Pd", "Pd", "Pd", "Si", "Si", "Si", "Si", "Si", "Si", "Pd", "Pd", "Pd", "Pd", "Pd", "Pd", "Pd", "Pd", "Pd", "Pd", "Pd", "Pd", "Si", "Si", "Si", "Si", "Si", "Si", "Pd", "Pd", "Pd", "Pd", "Pd", "Pd", "Pd", "Pd", "Pd", "Pd", "Pd", "Pd", "Si", "Si", "Si", "Si", "Ni", "Ni", "Ni", "Ni", "Ni", "Ni", "Ni", "Ni", "Ni", "Ni", "Ni", "Ni", "Ni", "Ni", "Ni", "Ni", "Ni", "Ni", "Ni", "Ni", "Ni", "Ni", "Ni", "Ni", "Ni", "Ni", "Ni", "Ni", "Ni", "Ni", "Ni", "Ni", "Ni", "Ni", "Ni", "Ni", "Ni", "Ni", "Ni", "Ni", "Ni", "Ni", "Ni", "Ni", "Ni", "Ni", "Ni", "Ni", "Ni", "Ni", "Ni", "Ni", "Ni", "Ni", "Ni", "Ni", "Ni", "Ni", "Ni", "Ni", "Ni", "Ni", "Ni", "Ni", "Ni", "Ni", "Ni", "Ni", "Ni", "Ni", "Ni", "Ni"], "positions_angstrom": [[-2.716, 5.429, 5.525], [-10.053, 5.429, 5.525], [-1.208, 7.215, 5.5], [-8.545, 7.215, 5.5], [-5.595, 2.074, 5.972], [-12.932, 2.074, 5.972], [-5.034, 4.941, 5.963], [-12.371, 4.941, 5.963], [-2.824, 3.063, 5.966], [-10.161, 3.063, 5.966], [-2.591, 0.247, 6.527], [-9.928, 0.247, 6.527], [-7.85, 4.726, 6.533], [-15.187, 4.726, 6.533], [-0.731, 2.037, 6.469], [-8.068, 2.037, 6.469], [-6.381, 6.849, 6.421], [-13.719, 6.849, 6.421], [-4.485, 3.353, 7.716], [-11.822, 3.353, 7.716], [-2.925, 5.198, 7.933], [-10.262, 5.198, 7.933], [-7.305, 0.107, 8.315], [-14.642, 0.107, 8.315], [-6.812, 2.895, 8.343], [-14.149, 2.895, 8.343], [-4.584, 0.98, 8.31], [-11.921, 0.98, 8.31], [-2.254, 2.586, 8.727], [-9.591, 2.586, 8.727], [-5.613, 5.437, 8.727], [-12.95, 5.437, 8.727], [-3.669, 7.206, 8.978], [-11.006, 7.206, 8.978], [-0.825, 4.793, 8.978], [-8.162, 4.793, 8.978], [-6.158, 1.285, 10.205], [-13.477, 1.462, 10.196], [-4.575, 3.181, 10.212], [-11.898, 3.326, 10.175], [-2.732, 5.285, 10.703], [-10.256, 5.481, 10.752], [-1.1, 0.898, 10.684], [-8.474, 0.917, 10.709], [-7.514, 6.16, 10.728], [-14.789, 6.335, 10.662], [-7.211, 3.342, 11.259], [-14.579, 3.51, 11.097], [-3.903, 0.484, 11.105], [-11.287, 0.784, 11.056], [-5.343, 5.196, 11.204], [-12.646, 5.439, 11.208], [-2.439, 2.798, 11.257], [-9.716, 3.07, 11.168], [-1.715, 6.563, 12.641], [-9.297, 6.878, 13.566], [-6.2, 0.867, 12.727], [-13.559, 1.386, 12.759], [-4.234, 2.981, 13.088], [-11.867, 3.8, 12.972], [-3.998, 5.828, 13.093], [-11.574, 6.565, 13.126], [-1.734, 4.132, 13.108], [-9.237, 4.579, 13.15], [-6.674, 5.338, 13.243], [-14.204, 5.894, 13.246], [-1.68, 1.301, 13.26], [-8.928, 1.893, 13.185], [-6.65, 2.972, 13.667], [-14.154, 3.564, 13.687], [-3.927, 0.608, 13.694], [-11.289, 1.533, 13.635], [-5.892, 6.488, 15.334], [-6.385, 8.911, 15.227], [-8.681, 8.418, 15.236], [-11.045, 7.926, 15.294], [-13.432, 7.455, 15.226], [-15.85, 7.166, 15.08], [-18.211, 6.91, 15.338], [-6.696, 11.334, 15.275], [-9.148, 10.852, 15.31], [-11.505, 10.346, 15.211], [-13.882, 9.851, 15.193], [-16.303, 9.586, 15.287], [-18.701, 9.325, 15.333], [-8.241, 6.008, 15.328], [-10.597, 5.507, 15.262], [-14.142, 12.289, 15.274], [-16.578, 12.023, 15.35], [-19.006, 11.72, 15.264], [-4.505, 5.44, 17.029], [-4.939, 7.864, 17.041], [-7.307, 7.441, 17.022], [-9.668, 6.987, 17.033], [-12.038, 6.543, 17.0], [-14.423, 6.168, 17.008], [-16.802, 5.834, 16.998], [-5.353, 10.275, 17.026], [-7.72, 9.847, 17.028], [-10.098, 9.402, 17.006], [-12.472, 8.953, 17.001], [-14.852, 8.542, 16.974], [-17.222, 8.222, 17.026], [-8.089, 12.238, 17.043], [-10.489, 11.818, 17.041], [-12.839, 11.352, 17.004], [-15.219, 10.972, 17.016], [-17.629, 10.651, 17.028], [-5.913, 6.398, 18.781], [-6.312, 8.811, 18.781], [-8.691, 8.409, 18.781], [-11.07, 8.007, 18.781], [-13.45, 7.604, 18.781], [-15.829, 7.202, 18.781], [-18.209, 6.8, 18.781], [-6.71, 11.224, 18.781], [-9.089, 10.822, 18.781], [-11.469, 10.42, 18.781], [-13.848, 10.017, 18.781], [-16.227, 9.615, 18.781], [-18.607, 9.213, 18.781], [-8.293, 5.996, 18.781], [-10.672, 5.593, 18.781], [-14.246, 12.43, 18.781], [-16.626, 12.028, 18.781], [-19.005, 11.626, 18.781], [-4.524, 5.392, 20.514], [-4.923, 7.805, 20.514], [-7.302, 7.403, 20.514], [-9.682, 7.001, 20.514], [-12.061, 6.599, 20.514], [-14.44, 6.197, 20.514], [-16.82, 5.794, 20.514], [-5.321, 10.218, 20.514], [-7.7, 9.816, 20.514], [-10.08, 9.414, 20.514], [-12.459, 9.012, 20.514], [-14.839, 8.61, 20.514], [-17.218, 8.208, 20.514], [-8.099, 12.229, 20.514], [-10.478, 11.827, 20.514], [-12.857, 11.425, 20.514], [-15.237, 11.023, 20.514], [-17.616, 10.621, 20.514]]}, "notes_on_the_results": {"warnings": ["The ceramic itself would cleave for less than the work of adhesion, at 3.51 J/m².", "By PET-MAD's energies of known phases, these two would react, by 0.06 eV an atom. This is their contact before any new phase has grown."]}, "run_times": ["search of a film's placings with PET-MAD (144 atoms): 126 s on 16 vCPUs (AMD EPYC).", "r²SCAN+rVV10 relaxation of a slab (144 atoms): 813 s on 60 vCPUs (Intel Xeon).", "r²SCAN+rVV10 relaxation of a slab, 4 runs (72 atoms): 211 to 1,985 s each on 16 vCPUs (AMD EPYC, Intel Xeon)."]}